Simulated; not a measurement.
{"formula": "MgZr3Co8", "space_group": "R3m", "property": "relaxed structure and formation energy", "method": {"name": "r²SCAN", "program": "dft", "known_error": "On magnetic metals in our tests, it missed measured formation enthalpies by 0.08 eV per atom and volumes by 2% on average. Its competing phases and elements may have used any of our builds. Put on one zero, their energies agreed within 0.13 meV per atom in nine of ten, but about one magnetic run in fifty ended in another state."}, "notes": ["A learned potential took the relaxation's first steps, and DFT finished it. No distortion of lower symmetry was looked for, except any that an order of spins or orbitals brings, so the crystal may be unstable against one.", "The hull is built from a list of measured and predicted phases of these elements, in the same method. Most of those were relaxed by a learned potential and then loosely by DFT, which in a few left the potential's cell as it was.", "In our tests the cohesive energies of 22 transition metals missed by 0.4 eV per atom on average, and a compound carries its elements' errors in proportion.", "The states at the Fermi level are averaged over about 0.1 eV.", "A label such as Zr1 counts that element's sites, in the structure's order.", "The formation energy is relative to hcp Mg, ω-Zr (lower in r²SCAN than its usual form) and ferromagnetic fcc Co (lower in r²SCAN than its usual form).", "Our list of phases has no other structure of this formula, so none was compared.", "r²SCAN puts the magnetic metals Cr, Fe and Co too low in energy beside many of their compounds, so one that has been made can seem unstable, most of all where that element is among its competing phases. In our tests, the formation energies of CoSb, Co₂P, Zr₂Co, HfCo₂, FeGe, FeSi and Cr₃Si lay about 0.1 to 0.2 eV per atom above measured ones, but those of Pt's alloys with Cr or Fe (CrPt₃, FePt, FePt₃ and Fe₃Pt) lay about as far below.", "r²SCAN can give a metal moments that are too large, or that the real one lacks, and can choose the wrong order."], "values": {"formation_energy_eV_per_atom": -0.187, "energy_above_hull_meV_per_atom": 17, "cohesive_energy_eV_per_atom": 4.9, "band_gap_eV": 0.0, "states_at_fermi_level_per_eV_per_atom": 1.0, "unenhanced_sommerfeld_coefficient_mJ_per_K2_per_mol_of_atoms": 2.35, "density_g_per_cm3": 7.77, "volume_Å3_per_atom": 13.7, "magnetic_order": "ferromagnetic", "kind_of_order_is_decided_in_this_method": true, "net_moment_μB_per_formula_unit": 8.88, "dimensions_of_bonding": 3, "is_polar": true, "nearest_neighbours_Å": {"Co–Co": 2.43, "Zr–Co": 2.79, "Mg–Co": 2.83}, "neighbours": {"Mg": "12 Co (3 at 2.83, 3 at 2.85 and 6 at 2.88 Å) and 4 Zr (1 at 2.93 and 3 at 2.95 Å)", "Zr1": "12 Co (6 at 2.81, 3 at 2.88 and 3 at 2.95 Å), 1 Mg at 2.93 Å and 3 Zr at 3.03 Å", "Zr2": "12 Co (6 at 2.84, 3 at 2.86 and 3 at 2.89 Å) and 4 Zr (3 at 3.03 and 1 at 3.04 Å)", "Zr3": "12 Co (3 at 2.79, 3 at 2.84 and 6 at 2.91 Å), 3 Mg at 2.95 Å and 1 Zr at 3.04 Å", "Co1": "6 Co (3 at 2.43 and 3 at 2.46 Å), 3 Zr at 2.84 Å and 3 Mg at 2.85 Å [icosahedron]", "Co2": "6 Co at 2.44 Å and 6 Zr (3 at 2.86 and 3 at 2.88 Å) [icosahedron]", "Co3": "6 Co at 2.43 to 2.46 Å, 4 Zr (1 at 2.79, 2 at 2.81 and 1 at 2.89 Å) and 2 Mg at 2.88 Å [icosahedron]", "Co4": "6 Co (3 at 2.43, 1 at 2.44 and 2 at 2.45 Å), 1 Mg at 2.83 Å and 5 Zr (2 at 2.84, 2 at 2.91 and 1 at 2.95 Å) [icosahedron]"}, "lowest_mixture_of_other_formulas": [{"formula": "Zr6Co23", "space_group": "Fm-3m", "share_of_atoms": 0.711, "formation_energy_eV_per_atom": -0.195, "structure_is_from": "the Materials Project"}, {"formula": "ZrCo", "space_group": "Pm-3m", "share_of_atoms": 0.206, "formation_energy_eV_per_atom": -0.318, "structure_is_from": "the Materials Project"}, {"formula": "Mg", "share_of_atoms": 0.083}], "energy_above_that_mixture_meV_per_atom": 17}, "structure": {"cell": {"a": 4.877, "c": 23.941}, "sites": [["Mg", "3a", 0, 0, 0], ["Zr", "3a", 0, 0, 0.1225], ["Zr", "3a", 0, 0, 0.503], ["Zr", "3a", 0, 0, 0.6301], ["Co", "3a", 0, 0, 0.3138], ["Co", "3a", 0, 0, 0.8143], ["Co", "9b", 0.1672, 0.8328, 0.3977], ["Co", "9b", 0.1672, 0.8328, 0.8975]], "relaxed_in": "r²SCAN", "before_relaxation": {"source": "a calculated one from the Alexandria database", "space_group": "R3m", "cell": {"a": 4.872, "c": 23.902}, "sites": [["Mg", "3a", 0, 0, 0], ["Zr", "3a", 0, 0, 0.1223], ["Zr", "3a", 0, 0, 0.5033], ["Zr", "3a", 0, 0, 0.6305], ["Co", "3a", 0, 0, 0.3145], ["Co", "3a", 0, 0, 0.8142], ["Co", "9b", 0.1656, 0.8344, 0.3976], ["Co", "9b", 0.1663, 0.8337, 0.8974]]}}, "notes_on_the_results": {"notes": ["The relaxed crystal is itself among the listed phases, one from Alexandria."]}, "run_times": {"relaxation_and_ground_state": ["The learned potential PET-OMat, first guess at the structure, which DFT may not use (12 atoms): 7 s on 4 vCPUs (Intel Xeon).", "r²SCAN single point, 2 runs (12 atoms, spin-polarised): 50 s (64 k-points) and 72 s (256 k-points, light settings) on 4 vCPUs (AMD EPYC).", "r²SCAN relaxation, 8 runs (spin-polarised): from 27 s (12 atoms, 256 k-points, 6 steps) to 54 s (12 atoms, 256 k-points, 7 steps) on 16 vCPUs (AMD EPYC), summing to 5.0 min.", "r²SCAN single point, 10 runs (12 atoms): from 16 s (256 k-points, light settings) to 44 s (256 k-points, spin-polarised, light settings) on 4 vCPUs (AMD EPYC), summing to 5.6 min.", "r²SCAN single point, 16 runs (spin-polarised): from 16 s (24 atoms, 128 k-points, light settings) to 48 s (24 atoms, 392 k-points) on 16 vCPUs (AMD EPYC), summing to 8.1 min.", "r²SCAN single point with band energies (12 atoms, 784 k-points, bands at 154 k-points, spin-polarised): 48 s on 16 vCPUs (AMD EPYC).", "Together these used 4.2 vCPU-hours."]}}